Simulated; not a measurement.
{"formula": "KNaPtH6", "space_group": "P312", "property": "effective masses", "method": {"name": "r²SCAN without spin–orbit coupling or phonons, as the bare bands' conductivity masses, averaged over each edge's carriers at 300 K", "program": "The DFT code and BoltzTraP2 26.3.1", "known_error": "In our tests against HSE06 with spin–orbit coupling, r²SCAN's mean masses were 8% off for the electrons of 12 semiconductors and 13% off for the holes of nine, which were mostly too light."}, "notes": ["A carrier's mass is the harmonic mean over directions.", "The distance to the next band is the least at one k-point, among the states within 0.1 eV of the edge.", "Spin–orbit coupling on its heavy atoms can change the masses markedly.", "Coordinates of k are in the reciprocal axes of the conventional cell.", "The remaining notes are on the crystal's structure and ground state.", "The gap in r²SCAN is typically 20 to 30% too narrow, by our tests.", "With spin–orbit coupling a gap in r²SCAN is usually too narrow, so it needn't be nearer the real one than the gap without."], "values": {"electron_mass_mₑ": 0.89, "electron_masses_by_direction_mₑ": {"in the ab plane": 1.2, "along c": 0.59}, "electron_density_of_states_mass_mₑ": 2.5, "effective_density_of_conduction_states_at_300_K_per_cm3": 9.9e+19, "conduction_bottom_at": "L", "distance_to_the_next_conduction_band_eV": 0.85, "hole_mass_mₑ": 1.9, "hole_masses_by_direction_mₑ": {"in the ab plane": 1.5, "along c": 4.0}, "hole_density_of_states_mass_mₑ": 2.7, "effective_density_of_valence_states_at_300_K_per_cm3": 1.1e+20, "valence_top_at": "near k = (0, 0, 0.38)", "distance_to_the_next_valence_band_eV": 0.0}, "structure": {"cell": {"a": 5.329, "c": 5.294}, "sites": [["K", "1a", 0, 0, 0], ["Na", "1d", "1/3", "2/3", 0.5], ["Pt", "1f", "2/3", "1/3", 0.5], ["H", "6l", 0.4212, 0.0889, 0.6852]], "relaxed_in": "r²SCAN", "starting_structure": "a calculated one from the Alexandria database"}, "ground_state": {"method": "r²SCAN", "program": "dft", "energy_above_hull_meV_per_atom": 77, "magnetic_order": "none"}, "run_times": {"this_property": ["r²SCAN single point with band energies, 2 runs (9 atoms, 81 k-points): 6 s (bands at 1 k-point) and 11 s (bands at 65 k-points) on 4 vCPUs (Intel Xeon).", "r²SCAN single point with band energies, 4 runs (9 atoms, 81 k-points): from 5 s to 8 s (both of those: bands at 320 k-points) on 16 vCPUs, summing to 27 s.", "BoltzTraP2, band interpolation and Boltzmann transport (9 atoms, 3 bands, 504 irreducible k-points): 8 s on 4 vCPUs (AMD EPYC).", "Together these used 8.9 vCPU-minutes."]}}